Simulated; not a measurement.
{"formula": "ZnBeSe2", "space_group": "I-42d", "property": "effective masses", "method": {"name": "r²SCAN without spin–orbit coupling or phonons, as the bare bands' conductivity masses, averaged over each edge's carriers at 300 K", "program": "The DFT code and BoltzTraP2 26.3.1", "known_error": "In our tests against HSE06 with spin–orbit coupling, r²SCAN's mean masses were 8% off for the electrons of 12 semiconductors and 13% off for the holes of nine, which were mostly too light."}, "notes": ["A carrier's mass is the harmonic mean over directions.", "The distance to the next band is the least at one k-point, among the states within 0.1 eV of the edge.", "The remaining notes are on the crystal's structure and ground state.", "The gap in r²SCAN is typically 20 to 30% too narrow, by our tests."], "structure": {"cell": {"a": 5.434, "c": 10.708}, "sites": [["Zn", "4a", 0, 0, 0], ["Be", "4b", 0, 0, 0.5], ["Se", "8d", 0.2813, 0.25, 0.125]], "relaxed_in": "r²SCAN", "starting_structure": "a calculated one, made by putting other elements into a structure from the Materials Project or the Crystallography Open Database and relaxing it with the learned potential PET-OMat"}, "values": {"electron_mass_mₑ": 0.31, "electron_masses_by_direction_mₑ": {"in the ab plane": 0.26, "along c": 0.48}, "electron_density_of_states_mass_mₑ": 0.44, "effective_density_of_conduction_states_at_300_K_per_cm3": 7.4e+18, "conduction_bottom_at": "Γ", "distance_to_the_next_conduction_band_eV": 0.0, "hole_mass_mₑ": 0.65, "hole_masses_by_direction_mₑ": {"in the ab plane": 0.65, "along c": 0.64}, "hole_density_of_states_mass_mₑ": 1.4, "effective_density_of_valence_states_at_300_K_per_cm3": 4e+19, "valence_top_at": "Γ", "distance_to_the_next_valence_band_eV": 0.0}, "ground_state": {"method": "r²SCAN", "program": "dft", "energy_above_hull_meV_per_atom": 10, "magnetic_order": "none"}, "run_times": {"this_property": ["r²SCAN single point with band energies, 2 runs (8 atoms, 75 k-points): 15 s (bands at 46 k-points) and 38 s (bands at 180 k-points) on 4 vCPUs (Intel Xeon).", "r²SCAN single point with band energies, 4 runs (8 atoms, 75 k-points): from 7 s (bands at 249 k-points) to 24 s (bands at 320 k-points) on 16 vCPUs, summing to 66 s.", "BoltzTraP2, band interpolation and Boltzmann transport (8 atoms, 5 bands, 690 irreducible k-points): 27 s on 4 vCPUs (AMD EPYC).", "Together these used 23 vCPU-minutes."]}}